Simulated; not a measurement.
{"formula": "Y8GeAs4S3", "space_group": "R-3m", "property": "electric field gradients and quadrupole couplings", "method": {"name": "r²SCAN", "program": "dft", "known_error": "In our tests on 74 crystals, 83 quadrupole couplings of various elements lay typically 10% from the measured ones, and within 25% four times in five, though small ones can be far off."}, "notes": ["The gradients are for atoms at rest. Vzz is the tensor's principal value of largest size. A coupling is the size of eQVzz/h, for the isotope's tabulated quadrupole moment Q (Stone, IAEA, INDC(NDS)-0833, 2021). A site's number counts its element's sites in the structure's order."], "caution": "Some of these results are doubtful; see the notes after them.", "structure": {"cell": {"a": 8.112, "c": 19.833}, "sites": [["Y", "6c", 0, 0, 0.2491], ["Y", "18h", 0.1654, 0.8346, 0.0829], ["Ge", "3a", 0, 0, 0], ["As", "3b", 0, 0, 0.5], ["As", "9d", 0.5, 0, 0.5], ["S", "9e", 0.5, 0, 0]], "relaxed_in": "r²SCAN", "starting_structure": "a calculated one from the Alexandria database"}, "values": {"sites": {"Y1": {"Vzz_1e21_V_per_m2": 0.53, "asymmetry": 0.0}, "Y2": {"Vzz_1e21_V_per_m2": -4.91, "asymmetry": 0.09}, "Ge": {"Vzz_1e21_V_per_m2": -0.72, "asymmetry": 0.0, "isotope": "73Ge", "quadrupole_coupling_size_MHz": 3.39, "highest_NQR_line_MHz": 0.565}, "As1": {"Vzz_1e21_V_per_m2": 1.97, "asymmetry": 0.0, "Vzz_axis": "along c", "isotope": "75As", "quadrupole_coupling_size_MHz": 14.8, "highest_NQR_line_MHz": 7.42}, "As2": {"Vzz_1e21_V_per_m2": 1.47, "asymmetry": 0.73, "Vzz_axis": "at 26° to its shortest bond (to Y)", "isotope": "75As", "quadrupole_coupling_size_MHz": 11.1, "highest_NQR_line_MHz": 6.0}, "S": {"Vzz_1e21_V_per_m2": 1.34, "asymmetry": 0.1, "isotope": "33S", "quadrupole_coupling_size_MHz": 2.25, "highest_NQR_line_MHz": 1.13}}}, "ground_state": {"method": "r²SCAN", "program": "dft", "energy_above_hull_meV_per_atom": 9, "magnetic_order": "none"}, "notes_on_the_results": {"notes": ["At As2, a coarser mesh of k-points changes the gradient by 5%.", "By Löwdin's projections, As1's p orbital along the axis of Vzz holds 1.36 electrons, and the two across it 1.36 each on average; As2's p orbital along the axis of Vzz holds 1.36 electrons, and the two across it 1.36 each on average. These counts move charge from anions to cations, so they compare only between sites with like neighbours, and to about 0.03 electron. In our tests an imbalance of under 0.2 electron followed the gradient poorly.", "At Y1, Y2, Ge and S, a coarser mesh of k-points may change the gradient by up to a quarter, or by 0.04 × 10²¹ V/m² where it is small."]}, "run_times": {"this_property": ["r²SCAN single point with electric field gradients (16 atoms, 8×8×8 k-mesh): 16 s on 16 vCPUs (AMD EPYC).", "r²SCAN single point with electric field gradients (16 atoms, 6×6×6 k-mesh): 38 s on 4 vCPUs (AMD EPYC).", "r²SCAN single point (16 atoms, 8×8×8 k-mesh): 28 s on 16 vCPUs (AMD EPYC).", "Together these used 14 vCPU-minutes."]}}